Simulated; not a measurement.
{"formula": "ZnV2O6", "space_group": "C2/m", "property": "point defect", "of": {"defect": "Mo on V's site"}, "method": {"name": "HSE06 supercell at one k-point, with the atoms held where r²SCAN left them after a search in PBEsol, and corrected for its size", "program": "VASP 6.6.1, with our DFT code for the band gap and the permittivities, and pydefect 0.10.1 for the correction", "known_error": "Twenty donors' levels were 0.13 eV from measured ones on average, but the eight deeper than 0.1 eV were 0.3 off and the worst 1.2."}, "notes": ["Charges from +1 to −1 were calculated, in a supercell of 72 atoms whose images lie 9.6 Å apart. There, at one mean-value k-point, away from Γ, VASP relaxed nine defect structures with PBEsol, and then, with r²SCAN, the best at each charge that the defect held. A relaxation stops, often at its first step in the second functional, once it is predicted to gain under 4 meV more in the first or 8 meV in the second, and that gain is counted. One that runs out of steps may have up to 50 meV left. The size correction (after Kumagai and Oba) uses a static permittivity of 10 to 27 by axis.", "Only the nearest neighbours are listed, so longer bonds may be left out.", "In such a compound of V, HSE06's gap may be too wide as well as too narrow, and the levels' depths err with it.", "The remaining notes are on the crystal's structure and ground state.", "A measured crystal that otherwise matches it is reported with a distortion to a lower symmetry, which the calculated one lacks.", "In our tests on thirteen oxides of pentavalent V, the gap in r²SCAN was from 13% narrower than the measured one to 30% wider, and more often wider."], "caution": "Some of these results are doubtful; see the notes after them.", "values": {"host_band_gap_eV": 3.82, "stable_charges": [1, 0], "further_charges_may_be_stable": true, "transition_levels": [{"charges": "+1/0", "above_valence_band_eV": 2.85, "below_conduction_band_eV": 0.97}]}, "structure": {"cell": {"a": 9.265, "b": 3.477, "c": 6.633, "beta": 110.34}, "sites": [["Zn", "2a", 0, 0, 0], ["V", "4i", 0.1958, 0, 0.6607], ["O", "4i", 0.0379, 0, 0.7276], ["O", "4i", 0.3059, 0, 0.4325], ["O", "4i", 0.3458, 0, 0.8888]], "relaxed_in": "r²SCAN", "starting_structure": "a measured one from the Crystallography Open Database"}, "ground_state": {"method": "r²SCAN", "program": "our DFT code", "energy_above_hull_meV_per_atom": 4, "magnetic_order": "none"}, "notes_on_the_results": {"notes": ["VASP then ran HSE06 on three of the defect's structures and on the perfect cell, with the atoms held. Those are the states that were stable in r²SCAN or might become so, and the hybrid hasn't tested any other charge. The valence-band top is the perfect cell's highest level, moved by r²SCAN's step from its k-point to the true top, and the gap of 3.8 eV is HSE06's by our DFT code.", "As the Fermi level rises through the gap, the defect's charge goes from +1 to 0. (+1/0) lies 2.85 eV above the valence-band top and 0.97 eV below the conduction-band bottom. No negative state was found to be stable in the gap (but no starting structure put a second electron into the first one's distortion).", "Counting from the valence-band top, the study from r²SCAN's energies, in the same gap, has (+1/0) at 3.19 eV. That study's energy at a charge of 0 isn't plain r²SCAN's, whose self-interaction tends to spread a carrier. The trapped electron's energy is taken from its orbital, as calculated in the same structure without that carrier.", "At a charge of +1, it has 4 O at 1.73 to 1.86 Å, where V had 4 O at 1.66 to 1.84 Å. At a charge of 0, with one unpaired electron and 74% of the atoms' spin on one V, it has 4 O at 1.74 to 1.88 Å, where V had 4 O at 1.66 to 1.84 Å.", "At a charge of 0, HSE06 leaves a force of 1.4 eV/Å, net of any in the perfect cell, on an atom, so that state might gain up to some tenths of an eV by relaxing. With self-interaction taken out, the study in r²SCAN traps an electron 0.63 eV from the conduction-band bottom, at a charge of 0. Methods can differ by half an eV or more on such a carrier, even on one structure.", "Where Mo has a partly filled d or f shell, its levels are less sure, since its structures and spins are r²SCAN's, and a hybrid too can misplace such a shell. At a charge of −1 the extra electrons spread widely from each of the search's usual starting structures that settled in PBEsol, whose conduction band lies too low. So four distorted starting structures were relaxed again at a k-point where that band lies 0.10 eV higher. None gave a settled structure with those electrons localised in the gap. A DX centre isn't ruled out.", "The remaining notes are on the crystal's structure and ground state.", "The crystal's relaxation began in space group C2 with 9 atoms in the primitive cell, and ended within 0.03 Å of the higher symmetry of space group C2/m."]}, "run_times": {"this_property": ["Our DFT code, r²SCAN single point (9 atoms, 108 k-points): 6 s on 4 vCPUs (AMD EPYC).", "Our DFT code, HSE06 single point with band energies (9 atoms, 108 k-points, bands at 5 k-points): 45 s on 16 vCPUs (AMD EPYC).", "Our DFT code, r²SCAN single point with band energies (9 atoms, 240 k-points, bands at 4 k-points): 20 s on 4 vCPUs (Intel Xeon).", "Our DFT code, r²SCAN DFPT Γ-point phonons, permittivity and Born charges with their ground state (9 atoms, 144 k-points, further k-points of its own for the field's response): 17 s on 16 vCPUs (AMD EPYC).", "pydefect, finite-size charge corrections, 17 runs: 2 to 4 s each on 4 vCPUs, summing to 40 s.", "Its runs, timed or not, include those on the perfect crystal, and the semilocal search for the defect's structures."]}}